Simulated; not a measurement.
{"formula": "YFe2AlC", "space_group": "Cmcm", "property": "magnetocrystalline anisotropy and orbital moments", "method": {"name": "r²SCAN with spin–orbit coupling, in the projected form, by second variation, summed by tetrahedra, without the spins' canting", "program": "dft", "known_error": "On 20 ferromagnetic metals in our tests, given their measured structures and orders, it had the measured easy direction for 16 and the anisotropy constant within a factor of two for 10, but another order can reverse its sign. r²SCAN has no unique form for spins that can tilt. On 60 random magnets with small cells, in the DFT code but with smearing, older PAW data and coarser k-meshes, the spin–orbit part in its multicollinear form, which we trust less, differed from the projected form's by a median of 21%, and had the other sign for 6."}, "notes": ["These values belong to the calculated collinear order, which may well not be the real one, and another order would have others.", "The anisotropy is for 0 K, and includes the dipolar energy. We haven't tested the orbital moments against measurements.", "The remaining notes are on the crystal's structure and ground state.", "r²SCAN puts the magnetic metals Cr, Fe and Co too low in energy beside many of their compounds, so one that has been made can seem unstable, most of all where that element is among its competing phases.", "r²SCAN can give a metal moments that are too large, or that the real one lacks, and can choose the wrong order."], "structure": {"cell": {"a": 3.602, "b": 10.886, "c": 7.322}, "sites": [["Y", "4c", 0, 0.462, 0.25], ["Fe", "8f", 0, 0.1639, 0.0508], ["Al", "4c", 0, 0.7355, 0.25], ["C", "4a", 0, 0, 0]], "relaxed_in": "r²SCAN", "starting_structure": "a calculated one from the Alexandria database"}, "values": {"anisotropy_constant_MJ_per_m3": 0.4, "anisotropy_energy_meV_per_magnetic_atom": 0.09, "easy_axis": "b", "hard_axis": "c", "direction_is_clear_of_the_k_point_error": true, "orbital_moments_μB": {"spins along b": {"Fe": 0.06, "Al": -0.004}, "spins along a": {"Fe": 0.038, "Al": -0.002}}}, "ground_state": {"method": "r²SCAN", "program": "dft", "energy_above_hull_meV_per_atom": 97, "magnetic_order": "antiferromagnetic"}, "notes_on_the_results": {"notes": ["In the calculated order, spins are parallel out to 3.60 Å, and opposed in all of the Fe–Fe pairs at 3.64 Å and in none at 4.41 Å. The real crystal's pattern can be another.", "Spin–orbit coupling is added to the collinear state by second variation. In r²SCAN the spin moments within atomic spheres are Fe ±1.95, Al ±0.10 μB.", "The easiest direction is b. Spins along a cost 0.090 meV per magnetic atom more, and along c, the hardest, 0.242. The barrier between the first two is K = 0.40 MJ/m³, to within about 0.01 from the k-points and how they are summed.", "In meV per magnetic atom, the energy along a less that along b is made of +0.131 from spin–orbit coupling in second variation with smearing, +0.003 from removing the smearing and −0.044 from the dipolar fields between the atoms (without a sample's shape). Half the change in each element's spin–orbit energy is Y +0.007, Fe +0.128, Al −0.001, C −0.002. That splits what two elements cause together equally between them, and would add up to the first part if second order were exact.", "Orbital moments are means over a site's atoms, projected on orthogonalised (Löwdin) atomic orbitals, in second variation, and positive where parallel to the atom's spin.", "The dipolar part is summed over the spin density of the run without spin–orbit coupling. It leaves out each atom's field on itself, taking an atom to be all the points that lie nearest to it. With touching spheres as the atoms, it would be −0.051 meV per magnetic atom, in place of −0.044.", "In its projected form, r²SCAN sees the spin density only along the direction that is being tested, so a tilt of the spins away from that direction has no exchange field. Symmetry lets the spins cant when they lie along some of these directions. The projected form leaves out the energy of that canting, which can exceed the whole anisotropy, and reverse its sign.", "The finest k-mesh has 1,296 points. The directions' energies are summed on it by tetrahedra, which have no smearing but converge more slowly with the k-mesh. The density, the spin and orbital moments and the elements' shares have a Gaussian smearing of 0.1 eV. The PAW data and the cutoff, of 561 eV, are the defaults of the DFT code."]}, "run_times": {"this_property": ["r²SCAN single point (20 atoms, 162 k-points, spin-polarised): 26 s on 8 vCPUs (Intel Xeon).", "NumPy and SciPy, dipolar sum over the spin density: 7 s on 8 vCPUs (Intel Xeon).", "r²SCAN single point with force-theorem magnetic anisotropy, continued from the converged state (20 atoms, 162 k-points, 1,296-point k-mesh for the non-self-consistent bands, spin-polarised): 6.8 min on 8 vCPUs (Intel Xeon).", "Together these used 59 vCPU-minutes."]}}